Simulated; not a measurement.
{"formula": "CaPt2ZnSi2", "space_group": "P-3m1", "property": "Bader charges", "method": {"name": "r²SCAN, with Bader's analysis of the density", "program": "our DFT code", "known_error": "In our tests on over 100 crystals, our DFT code's and VASP's mean charges of an element differed by 0.01 e in the median, and by about 0.3 e at most, in perchlorates, where our DFT code's match a calculation with all the electrons."}, "notes": ["A Bader charge is not an oxidation state: in a salt it's usually smaller, and in an alloy it also counts how the atoms share the space.", "Our own script averages the atoms' charges, and gives any maximum of the density on a bond between two like atoms of a non-metal or metalloid to those atoms.", "Electrons between the atoms, as in an electride, count as an atom's unless the density has a maximum there.", "The values leave out spin–orbit coupling."], "values": {"mean_charges_e": {"Ca": 1.46, "Pt": -1.72, "Zn": 0.62, "Si": 0.68}, "mean_basin_volumes_Å3": {"Ca": 13.7, "Pt": 25.5, "Zn": 10.9, "Si": 14.8}}, "structure": {"cell": {"a": 4.171, "c": 6.981}, "sites": [["Ca", "1a", 0, 0, 0], ["Pt", "2d", "1/3", "2/3", 0.3171], ["Zn", "1b", 0, 0, 0.5], ["Si", "2d", "1/3", "2/3", 0.7004]], "relaxed_in": "r²SCAN", "starting_structure": "a calculated one from the Alexandria database"}, "ground_state": {"method": "r²SCAN", "program": "our DFT code", "energy_above_hull_meV_per_atom": 82, "magnetic_order": "none"}, "run_times": {"this_property": ["Our DFT code, r²SCAN single point with Bader charges (6 atoms, 972 k-points): 24 s on 4 vCPUs (Intel Xeon)."]}}